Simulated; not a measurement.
{"formula": "WMo3Se8", "space_group": "P-6m2", "property": "orbital make-up of the electronic states", "method": {"name": "r²SCAN+rVV10, with Löwdin's projections of the states", "program": "our DFT code", "known_error": "In our tests on 61 crystals, our DFT code and VASP agreed within 0.05 eV on a centre and 1 point on a share nine times in ten, but another choice of orbitals often changes a share by 10 to 60% of itself, and typically moves a centre by 0.1 eV, or by 0.3 for an early metal's d and 0.7 for a metal's p."}, "notes": ["Our DFT code projects the states on free atoms' orbitals, made orthogonal by Löwdin's method, and our own script averages over energy, so counts and shares are approximate.", "A shell's centre is the mean energy of the middle 80% of its filled states, over all its element's atoms, and its marks are the means around their 10% and 90% points. Its count includes its share of the bonds, so a formally empty shell has one too.", "Energies are from the valence-band top, and states are counted down to −17 eV. A shell may have gaps between its marks, so its centre is a mean and needn't be a level. Weight in a distant band can pull a mark far out, and the centre too.", "The shares of the highest filled and the lowest empty state are means over any states that are degenerate with them. Those within 0.3 eV can differ, since a flatter band nearby can outweigh that state.", "The rest of the states lies in shells that aren't named, such as most elements' outer s, or in no orbital, as between the atoms. Most metals' empty p shells aren't projected on, so their neighbours' counts and shares take in part of that weight.", "These states are calculated without spin–orbit coupling, which would split Se 4p and W 5d."], "caution": "The crystal's structure or ground state is in some doubt; see the notes after the results.", "values": {"filled_shells": {"W 5d": {"electrons_per_atom": 5.0, "centre_eV": -3.14, "lower_mark_eV": null, "upper_mark_eV": -0.8}, "Mo 4d": {"electrons_per_atom": 5.2, "centre_eV": -3.04, "lower_mark_eV": null, "upper_mark_eV": -0.9}, "Se 4p": {"electrons_per_atom": 4.2, "centre_eV": -3.6, "lower_mark_eV": -5.8, "upper_mark_eV": -1.5}}, "shares_within_0.3_eV_of_the_valence_band_top_percent": {"Mo 4d": 36, "Se 4p": 30, "W 5d": 28, "the rest": 7}, "shares_within_0.3_eV_of_the_conduction_band_bottom_percent": {"Mo 4d": 61, "Se 4p": 28, "W 5d": 4, "the rest": 6}, "shares_of_the_highest_filled_state_percent": {"Mo 4d": 35, "W 5d": 29, "Se 4p": 28, "the rest": 7}, "shares_of_the_lowest_empty_state_percent": {"Mo 4d": 52, "Se 4p": 35, "W 5d": 6, "the rest": 7}}, "structure": {"cell": {"a": 3.304, "c": 26.212}, "sites": [["W", "1a", 0, 0, 0], ["Mo", "1b", 0, 0, 0.5], ["Mo", "2h", "1/3", "2/3", 0.2502], ["Se", "2g", 0, 0, 0.187], ["Se", "2g", 0, 0, 0.3135], ["Se", "2h", "1/3", "2/3", 0.0635], ["Se", "2h", "1/3", "2/3", 0.4368]], "relaxed_in": "r²SCAN+rVV10", "starting_structure": "a calculated one from the Alexandria database"}, "ground_state": {"method": "r²SCAN+rVV10", "program": "our DFT code", "energy_above_hull_meV_per_atom": 0, "magnetic_order": "none"}, "notes_on_the_results": {"notes": ["Part of W 5d lies far down, among the s bands, which pull its lower mark down to −8.1 eV, so that isn't given as a value.", "Part of Mo 4d lies far down, among the s bands, which pull its lower mark down to −7.6 eV, so that isn't given as a value.", "The remaining notes are on the crystal's structure and ground state.", "The crystal's relaxation began in space group P3m1 with 12 atoms in the primitive cell, and ended within 0.03 Å of the higher symmetry of space group P-6m2.", "At its size, the gap in r²SCAN+rVV10 is typically 20 to 40% too narrow, by our tests, and can be under half the real one."]}, "run_times": {"this_property": ["Our DFT code, r²SCAN+rVV10 single point with density of states (12 atoms, 300 k-points, 1,083-point k-mesh for the density of states): 29 s on 16 vCPUs (AMD EPYC)."]}}